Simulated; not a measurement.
{"formula": "LiBa3US6", "space_group": "R-3c", "property": "electric field gradients and quadrupole couplings", "method": {"name": "r²SCAN+rVV10", "program": "dft", "known_error": "In our tests on 74 crystals, none a known magnet or with a U, 83 quadrupole couplings lay typically 10% from the measured ones, but small ones can be far off, and in four salts with nearly degenerate d orbitals Fe's Mössbauer splittings were mostly 1.6 to 3 times too large."}, "notes": ["The gradients are for atoms at rest. Vzz is the tensor's principal value of largest size. A coupling is the size of eQVzz/h, for the isotope's tabulated quadrupole moment Q (Stone, IAEA, INDC(NDS)-0833, 2021).", "Spin–orbit coupling is left out, which can move the gradients at and beside U. In our tests it moved some heavy elements' by next to nothing, and Bi's in Bi₂Se₃ by over half.", "The gradients are those of the magnetic state, whose order, uneven filling of the orbitals or slight distortion can give a site a gradient or an asymmetry that the structure's symmetry forbids. Where it makes a site's atoms differ, the largest is given. An NQR line leaves out the hyperfine field of that order, which would split it.", "The remaining notes are on the crystal's structure and ground state.", "A partly filled 5f shell has several states in r²SCAN, and a calculation can end in one that is up to 0.1 eV per atom above the lowest, with another gap and another ranking of the magnetic orders.", "The ground state's moments on uranium are the spins alone, without the orbital moments that spin–orbit coupling brings. The real moments on uranium, and their order, may be quite different, or they may vanish.", "r²SCAN puts the filled 5f levels of uranium too high and the empty ones too low, so the real gap may be much wider than r²SCAN's.", "With spin–orbit coupling a gap in r²SCAN+rVV10 is usually too narrow, so it needn't be nearer the real one than the gap without.", "r²SCAN+rVV10 can choose the wrong magnetic order, or give one to a crystal that really has none."], "caution": "Some of these results are doubtful; see the notes after them.", "values": {"sites": {"Li": {"Vzz_1e21_V_per_m2": -0.053, "asymmetry": 0.0, "Vzz_axis": "along c", "isotope": "7Li", "quadrupole_coupling_size_MHz": 0.051, "highest_NQR_line_MHz": 0.026}, "Ba": {"Vzz_1e21_V_per_m2": 5.86, "asymmetry": 0.89, "isotope": "137Ba", "quadrupole_coupling_size_MHz": 33.4, "highest_NQR_line_MHz": 18.8}, "U": {"Vzz_1e21_V_per_m2": null}, "S": {"Vzz_1e21_V_per_m2": -1.27, "asymmetry": 0.19, "isotope": "33S", "quadrupole_coupling_size_MHz": 2.13, "highest_NQR_line_MHz": 1.07}}}, "structure": {"cell": {"a": 12.207, "c": 13.884}, "sites": [["Li", "6a", 0, 0, 0.25], ["Ba", "18e", 0.3741, 0, 0.25], ["U", "6b", 0, 0, 0], ["S", "36f", 0.0261, 0.1835, 0.3884]], "relaxed_in": "r²SCAN+rVV10", "starting_structure": "a guess, made by putting other elements into another crystal's structure, and relaxing or resizing it with learned potentials"}, "ground_state": {"method": "r²SCAN+rVV10", "program": "dft", "energy_above_hull_meV_per_atom": 0, "magnetic_order": "antiferromagnetic"}, "notes_on_the_results": {"notes": ["In 10²¹ V/m², Vzz comes out as −3.87 (asymmetry 0.00) at U. That isn't given as a value, since the f shell may be partly filled, and this calculation can't be relied on for which of its orbitals are filled.", "Where the asymmetry is near 1, Vzz's sign and axis say little."]}, "run_times": {"this_property": ["r²SCAN+rVV10 single point with electric field gradients (22 atoms, 80 k-points, spin-polarised): 53 s on 16 vCPUs (Intel Xeon)."]}}